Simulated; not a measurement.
{"formula": "Fe2NiPt8", "space_group": "C2/m", "property": "orbital make-up of the electronic states", "method": {"name": "r²SCAN, with Löwdin's projections of the states", "program": "our DFT code", "known_error": "In our tests on 61 crystals, our DFT code and VASP agreed within 0.05 eV on a centre and 1 point on a share nine times in ten, but another choice of orbitals often changes a share by 10 to 60% of itself, and typically moves a centre by 0.1 eV, or by 0.3 for an early metal's d and 0.7 for a metal's p."}, "notes": ["Our DFT code projects the states on free atoms' orbitals, made orthogonal by Löwdin's method, and our own script averages over energy, so counts and shares are approximate.", "A shell's centre is the mean energy of the middle 80% of its filled states, over all its element's atoms, and its marks are the means around their 10% and 90% points. Its count includes its share of the bonds, so a formally empty shell has one too.", "Energies are from the Fermi level, and states are counted down to −12 eV. A shell may have gaps between its marks, so its centre is a mean and needn't be a level. Weight in a distant band can pull a mark far out, and the centre too.", "Densities of states are of both spins, and are converged to about 5%, except beside narrow peaks and in dips. Those at the Fermi level are averaged over about 0.1 eV, so beside a steep edge they take in its tail.", "The rest of the states lies in shells that aren't named, such as most elements' outer s, or in no orbital, as between the atoms. Most metals' empty p shells aren't projected on, so their neighbours' counts and shares take in part of that weight.", "These states are calculated without spin–orbit coupling, which would split Pt 5d.", "The remaining notes are on the crystal's structure and ground state.", "r²SCAN puts the magnetic metals Cr, Fe and Co too low in energy beside many of their compounds, so one that has been made can seem unstable, most of all where that element is among its competing phases.", "r²SCAN can give a metal moments that are too large, or that the real one lacks, and can choose the wrong order."], "values": {"filled_shells": {"Fe 3d": {"electrons_per_atom": 6.4, "centre_eV": -3.88, "lower_mark_eV": -6.0, "upper_mark_eV": -1.2}, "Ni 3d": {"electrons_per_atom": 8.7, "centre_eV": -1.95, "lower_mark_eV": -4.1, "upper_mark_eV": -0.6}, "Pt 5d": {"electrons_per_atom": 9.0, "centre_eV": -3.55, "lower_mark_eV": -6.1, "upper_mark_eV": -0.9}}, "states_at_the_fermi_level_per_eV_per_atom": 0.71, "mean_states_per_eV_per_atom_in_ranges_from_the_fermi_level": {"−1.5 to 0 eV": 1.16, "−0.3 to 0 eV": 0.85, "0 to 0.3 eV": 0.68, "0 to 1.5 eV": 0.79}, "shares_at_the_fermi_level_percent": {"Pt 5d": 64, "Fe 3d": 14, "Ni 3d": 11, "the rest": 11}, "states_at_the_fermi_level_per_eV_per_atom_of_its_element": {"Fe 3d": 0.57, "Ni 3d": 0.82, "Pt 5d": 0.63}}, "structure": {"cell": {"a": 13.829, "b": 3.907, "c": 6.147, "beta": 106.01}, "sites": [["Fe", "4i", 0.2747, 0, 0.3517], ["Ni", "2a", 0, 0, 0], ["Pt", "4i", 0.0976, 0, 0.4563], ["Pt", "4i", 0.1791, 0, 0.9166], ["Pt", "4i", 0.3568, 0, 0.7999], ["Pt", "4i", 0.4545, 0, 0.2677]], "relaxed_in": "r²SCAN", "starting_structure": "a calculated one from the Alexandria database"}, "ground_state": {"method": "r²SCAN", "program": "our DFT code", "energy_above_hull_meV_per_atom": 54, "magnetic_order": "ferromagnetic"}, "notes_on_the_results": {"notes": ["Within 1.5 eV of the Fermi level the density of states, per eV and atom and averaged over about 0.1 eV, is highest (1.41) at −1.10 eV. Within 1.5 eV of the Fermi level it is lowest (0.59) at the upper end of that range."]}, "run_times": {"this_property": ["Our DFT code, r²SCAN single point with density of states (11 atoms, 600 k-points, 3,564-point k-mesh for the density of states, spin-polarised): 9.0 min on 16 vCPUs (Intel Xeon)."]}}